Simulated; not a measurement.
{"material": "Pd(111) on HfO₂(−111) (baddeleyite structure)", "family": "metal films on oxides and halides", "design": {"metal": "Pd(111)", "substrate": "HfO2(-111)"}, "interface": "Pd(111) on HfO₂(−111) (baddeleyite structure)", "metal_structure": "fcc", "model": "A clean film on a clean face, at 0 K. It is strained to a common cell with at least six of its atoms to a layer, and never to a smaller one or a multiple of that, even where the two lattices match, so it usually meets the face at many different sites. The work of adhesion is the work to part them, or twice the metal's surface energy if that is less. The contact angle follows from it by the Young–Dupré equation.", "method": "r²SCAN+rVV10 with PAW at 450 eV, in the DFT code. The learned potential PET-MAD searched for the face's reconstruction and the film's placing, and DFT relaxed the lowest that it found, with the ceramic's lower half held and the film's outer layers rigid. There is no dipole correction. Each material's crystal and surface energy, and an insulator's band edges, were calculated once beforehand, and aren't among this design's timed runs.", "check_against_measurements": {"summary": "The work of adhesion was compared with published wetting, mostly read at second hand (Harding 1970, Ogino 1973, Li 1992, Gladkikh 2015, and others). Nearly all is of liquid drops, whose works were divided by 0.78, the median ratio of the liquids' measured tensions to the calculated surface energies. On 46 pairs, changes were 0.73 J/m² off, against 0.84 for predicting none, but changes of substrate alone were no better than predicting none, and Fe, Co and Ni on silica came out about 1 J/m² too low. So the least change is supported only for a change of metal. A single contact angle, fitted to all pairs, does better, at 0.60. Pairs that reacted in the laboratory were left out, though some are allowed here, such as Ti on MgO. The angle was not scored, and the height and the barrier are unchecked. Three pairs that were found later, on Y₂O₃ and BaTiO₃, were missed by 0.4 to 0.6 J/m², and leave those figures nearly as they are. Only 16 of the listed crystals were compared, so the rest are unchecked, as are films of Sb, Bi and compounds.", "properties": {"work of adhesion": {"bar": "missed, with an error in a change of 0.73 J/m² where at most 0.45 was allowed, and 73% of signs right where 80% were needed", "least_change_taken_as_resolved": "0.8 J/m²"}}, "failed": {"a work of adhesion's change between two substrates": "an error in a change of 0.68 J/m², against a bar of 0.45 and 0.60 for predicting no change"}}, "work_of_adhesion_J_per_m2": 1.3, "work_to_part_J_per_m2": 1.3, "work_to_part_before_sides_relax_J_per_m2": 1.65, "work_to_part_by_PET_MAD_J_per_m2": 0.85, "given_back_as_sides_relax_J_per_m2": {"film": 0.07, "ceramic": 0.28}, "contact_angle_degrees": 108, "metal_surface_energy_J_per_m2": 1.89, "ceramic_surface_energy_mean_of_both_faces_J_per_m2": 1.49, "first_layer_above_highest_ceramic_atom_angstrom": 1.65, "first_layer_to_nearest_ceramic_atom": {"Pd–O": {"least_angstrom": 2.12, "mean_angstrom": 2.51, "film_atoms": 13, "film_atoms_near_the_least": 7, "near_means_within_angstrom": 0.35}, "Pd–Hf": {"least_angstrom": 2.71, "mean_angstrom": 3.13, "film_atoms": 13, "film_atoms_near_the_least": 6, "near_means_within_angstrom": 0.35}}, "in_the_top_angstrom_of_a_cell_of_the_bare_face": "4 O and 1 Hf", "area_angstrom2": 87.3, "film_principal_strains": [0.0696, -0.0426], "angle_as_laid_between_film_shortest_in_plane_bond_and_face_shortest_repeat_degrees": 10.0, "k_mesh": [4, 2, 1], "electron_barrier_with_HSE06_edges_eV": 2.63, "ceramic_HSE06_gap_on_its_mesh_eV": 5.71, "barrier_range_over_the_middle_atoms_eV": 0.84, "barrier_definition": "The bulk's HSE06 conduction edge, lined up on the electrostatic potential at the slab's middle atoms, less the slab's r²SCAN+rVV10 Fermi level. The range is the span of those atoms' line-ups. That span is between single sites of a thin, relaxed slab, and isn't the mean's error. In 173 test designs the innermost atoms alone moved the mean by at most about 0.25 eV.", "bulk_HSE06_and_r2SCAN_edges_seconds_on_16_CPUs": 60, "crystals": ["HfO₂ is indexed in P21/c, with a = 5.092 Å, b = 5.184 Å, c = 5.259 Å, β = 99.3°, as DFT relaxed it."], "structure_relaxed_by_PET_MAD": {"cell_angstrom": [[3.222, 6.513, 0.0], [-10.182, 6.513, 0.0], [0.0, 0.0, 28.149]], "elements": ["O", "O", "O", "O", "O", "O", "Hf", "Hf", "O", "O", "Hf", "Hf", "Hf", "Hf", "O", "O", "Hf", "Hf", "O", "O", "O", "O", "O", "O", "O", "O", "O", "O", "O", "O", "Hf", "Hf", "O", "O", "Hf", "Hf", "Hf", "Hf", "O", "O", "Hf", "Hf", "O", "O", "O", "O", "O", "O", "O", "O", "O", "O", "O", "O", "Hf", "Hf", "O", "O", "Hf", "Hf", "Hf", "Hf", "O", "O", "Hf", "Hf", "O", "O", "O", "O", "O", "O", "Pd", "Pd", "Pd", "Pd", "Pd", "Pd", "Pd", "Pd", "Pd", "Pd", "Pd", "Pd", "Pd", "Pd", "Pd", "Pd", "Pd", "Pd", "Pd", "Pd", "Pd", "Pd", "Pd", "Pd", "Pd", "Pd", "Pd", "Pd", "Pd", "Pd", "Pd", "Pd", "Pd", "Pd", "Pd", "Pd", "Pd", "Pd", "Pd", "Pd", "Pd", "Pd", "Pd", "Pd", "Pd", "Pd", "Pd", "Pd", "Pd", "Pd", "Pd", "Pd"], "positions_angstrom": [[-1.777, 8.103, 5.5], [-8.479, 8.103, 5.5], [-2.051, 2.442, 5.941], [-5.531, 8.955, 5.941], [-3.516, 5.781, 6.031], [-6.996, 12.294, 6.031], [-0.054, 1.502, 6.378], [-3.534, 8.015, 6.378], [0.093, 3.618, 6.38], [-3.387, 10.131, 6.38], [-1.897, 4.388, 6.647], [-5.377, 10.902, 6.647], [1.404, 5.097, 6.925], [-5.298, 5.097, 6.925], [-0.534, 5.974, 6.684], [-7.236, 5.974, 6.684], [-0.424, 8.026, 6.936], [-7.126, 8.026, 6.936], [-3.848, 3.661, 7.434], [-7.328, 10.174, 7.434], [1.572, 7.061, 7.64], [-5.13, 7.061, 7.64], [-2.363, 7.959, 7.983], [-9.065, 7.959, 7.983], [-1.662, 4.091, 8.615], [-5.142, 10.605, 8.615], [1.119, 4.788, 8.985], [-5.583, 4.788, 8.985], [-0.148, 8.24, 9.221], [-6.85, 8.24, 9.221], [-3.614, 3.913, 9.527], [-7.094, 10.426, 9.527], [-3.41, 5.942, 9.63], [-6.89, 12.456, 9.63], [1.348, 6.828, 9.787], [-5.354, 6.828, 9.787], [-2.122, 7.497, 9.957], [-8.824, 7.497, 9.957], [-0.577, 1.876, 10.095], [-4.056, 8.396, 10.091], [-0.384, 3.892, 10.235], [-3.873, 10.41, 10.236], [-0.61, 6.078, 10.542], [-7.313, 6.09, 10.548], [-1.888, 9.518, 10.788], [-8.588, 9.523, 10.797], [-2.314, 3.73, 11.116], [-5.792, 10.263, 11.131], [1.565, 6.44, 11.807], [-5.128, 6.476, 11.799], [-2.353, 7.255, 12.135], [-9.056, 7.267, 12.143], [-0.144, 4.131, 12.35], [-3.61, 10.692, 12.343], [-0.382, 6.322, 12.705], [-7.076, 6.358, 12.688], [-0.241, 8.348, 13.018], [-6.919, 8.37, 12.975], [-2.162, 9.254, 12.905], [1.316, 2.729, 12.945], [-2.112, 3.401, 13.108], [-5.568, 9.94, 13.13], [-4.079, 4.273, 13.197], [-7.543, 10.77, 13.259], [2.819, 6.323, 13.401], [-3.847, 6.316, 13.379], [-0.623, 1.975, 13.671], [-4.025, 8.55, 13.671], [-1.923, 5.369, 13.799], [-5.369, 11.932, 13.791], [0.906, 6.113, 14.26], [-5.713, 6.226, 14.266], [-6.839, 9.987, 15.891], [-7.532, 12.552, 16.121], [-3.096, 7.009, 16.016], [-4.013, 9.414, 15.799], [-4.879, 11.96, 15.933], [-8.765, 8.022, 15.836], [0.599, 4.009, 15.96], [-0.157, 6.567, 16.043], [-1.11, 8.989, 15.815], [-5.235, 4.926, 15.952], [-6.07, 7.461, 15.988], [-1.354, 2.056, 15.857], [-2.255, 4.549, 15.9], [-7.222, 8.431, 18.162], [-8.067, 10.929, 18.235], [-3.6, 5.404, 18.195], [-4.411, 7.908, 18.206], [-5.214, 10.403, 18.139], [-6.0, 12.948, 18.228], [0.122, 2.423, 18.165], [-0.738, 4.918, 18.212], [-1.498, 7.433, 18.175], [-2.384, 9.9, 18.108], [-6.463, 5.886, 18.204], [1.32, 6.963, 18.257], [-2.719, 2.935, 18.079], [-7.727, 6.864, 20.402], [-8.55, 9.369, 20.402], [-4.058, 3.858, 20.402], [-4.881, 6.363, 20.402], [-5.704, 8.868, 20.402], [-6.527, 11.373, 20.402], [-0.39, 0.852, 20.402], [-1.213, 3.357, 20.402], [-2.036, 5.862, 20.402], [-2.859, 8.367, 20.402], [-3.682, 10.872, 20.402], [0.81, 5.361, 20.402], [-0.014, 7.866, 20.402], [-6.927, 9.87, 22.649], [-7.75, 12.375, 22.649], [-3.259, 6.864, 22.649], [-4.082, 9.369, 22.649], [-4.905, 11.874, 22.649], [-8.95, 7.866, 22.649], [0.41, 3.858, 22.649], [-0.413, 6.363, 22.649], [-1.236, 8.868, 22.649], [-5.281, 4.86, 22.649], [-6.104, 7.365, 22.649], [-1.613, 1.854, 22.649], [-2.436, 4.359, 22.649]]}, "structure_relaxed_by_DFT": {"cell_angstrom": [[3.222, 6.513, 0.0], [-10.182, 6.513, 0.0], [0.0, 0.0, 28.149]], "elements": ["O", "O", "O", "O", "O", "O", "Hf", "Hf", "O", "O", "Hf", "Hf", "Hf", "Hf", "O", "O", "Hf", "Hf", "O", "O", "O", "O", "O", "O", "O", "O", "O", "O", "O", "O", "Hf", "Hf", "O", "O", "Hf", "Hf", "Hf", "Hf", "O", "O", "Hf", "Hf", "O", "O", "O", "O", "O", "O", "O", "O", "O", "O", "O", "O", "Hf", "Hf", "O", "O", "Hf", "Hf", "Hf", "Hf", "O", "O", "Hf", "Hf", "O", "O", "O", "O", "O", "O", "Pd", "Pd", "Pd", "Pd", "Pd", "Pd", "Pd", "Pd", "Pd", "Pd", "Pd", "Pd", "Pd", "Pd", "Pd", "Pd", "Pd", "Pd", "Pd", "Pd", "Pd", "Pd", "Pd", "Pd", "Pd", "Pd", "Pd", "Pd", "Pd", "Pd", "Pd", "Pd", "Pd", "Pd", "Pd", "Pd", "Pd", "Pd", "Pd", "Pd", "Pd", "Pd", "Pd", "Pd", "Pd", "Pd", "Pd", "Pd", "Pd", "Pd", "Pd", "Pd"], "positions_angstrom": [[-1.777, 8.103, 5.5], [-8.479, 8.103, 5.5], [-2.051, 2.442, 5.941], [-5.531, 8.955, 5.941], [-3.516, 5.781, 6.031], [-6.996, 12.294, 6.031], [-0.054, 1.502, 6.378], [-3.534, 8.015, 6.378], [0.093, 3.618, 6.38], [-3.387, 10.131, 6.38], [-1.897, 4.388, 6.647], [-5.377, 10.902, 6.647], [1.404, 5.097, 6.925], [-5.298, 5.097, 6.925], [-0.534, 5.974, 6.684], [-7.236, 5.974, 6.684], [-0.424, 8.026, 6.936], [-7.126, 8.026, 6.936], [-3.848, 3.661, 7.434], [-7.328, 10.174, 7.434], [1.572, 7.061, 7.64], [-5.13, 7.061, 7.64], [-2.363, 7.959, 7.983], [-9.065, 7.959, 7.983], [-1.662, 4.091, 8.615], [-5.142, 10.605, 8.615], [1.119, 4.788, 8.985], [-5.583, 4.788, 8.985], [-0.148, 8.24, 9.221], [-6.85, 8.24, 9.221], [-3.614, 3.913, 9.527], [-7.094, 10.426, 9.527], [-3.41, 5.942, 9.63], [-6.89, 12.456, 9.63], [1.348, 6.828, 9.787], [-5.354, 6.828, 9.787], [-2.122, 7.497, 9.957], [-8.824, 7.497, 9.957], [-0.587, 1.873, 10.106], [-4.066, 8.395, 10.101], [-0.38, 3.887, 10.23], [-3.871, 10.408, 10.23], [-0.617, 6.072, 10.521], [-7.317, 6.083, 10.526], [-1.892, 9.517, 10.768], [-8.59, 9.523, 10.779], [-2.312, 3.751, 11.105], [-5.797, 10.289, 11.123], [1.571, 6.348, 11.767], [-5.121, 6.406, 11.767], [-2.356, 7.233, 12.117], [-9.061, 7.247, 12.121], [-0.14, 4.105, 12.343], [-3.606, 10.664, 12.331], [-0.385, 6.292, 12.676], [-7.074, 6.332, 12.664], [-0.228, 8.328, 12.886], [-6.909, 8.349, 12.865], [-2.164, 9.232, 12.893], [1.31, 2.7, 12.949], [-2.113, 3.37, 13.082], [-5.565, 9.904, 13.11], [-4.088, 4.243, 13.2], [-7.551, 10.723, 13.316], [2.832, 6.297, 13.36], [-3.839, 6.3, 13.357], [-0.642, 1.932, 13.6], [-4.045, 8.505, 13.607], [-1.927, 5.347, 13.75], [-5.378, 11.908, 13.739], [0.912, 6.131, 14.214], [-5.72, 6.23, 14.221], [-6.802, 10.018, 15.833], [-7.504, 12.566, 16.051], [-3.054, 7.025, 15.97], [-3.954, 9.454, 15.744], [-4.826, 11.995, 15.874], [-8.755, 8.047, 15.762], [0.608, 4.018, 15.89], [-0.171, 6.582, 15.974], [-1.103, 9.014, 15.748], [-5.187, 4.962, 15.904], [-6.03, 7.506, 15.926], [-1.357, 2.048, 15.809], [-2.243, 4.54, 15.85], [-7.238, 8.454, 18.086], [-8.087, 10.941, 18.149], [-3.62, 5.42, 18.12], [-4.428, 7.931, 18.127], [-5.228, 10.423, 18.075], [-6.005, 12.974, 18.147], [0.097, 2.434, 18.096], [-0.759, 4.927, 18.126], [-1.503, 7.454, 18.108], [-2.406, 9.926, 18.049], [-6.48, 5.915, 18.124], [1.301, 6.97, 18.169], [-2.742, 2.949, 18.025], [-7.773, 6.873, 20.306], [-8.596, 9.378, 20.306], [-4.105, 3.866, 20.306], [-4.928, 6.372, 20.306], [-5.751, 8.877, 20.306], [-6.574, 11.382, 20.306], [-0.436, 0.86, 20.306], [-1.259, 3.366, 20.306], [-2.082, 5.871, 20.306], [-2.905, 8.376, 20.306], [-3.728, 10.881, 20.306], [0.763, 5.37, 20.306], [-0.06, 7.875, 20.306], [-6.973, 9.879, 22.553], [-7.796, 12.384, 22.553], [-3.305, 6.873, 22.553], [-4.128, 9.378, 22.553], [-4.951, 11.883, 22.553], [-8.996, 7.875, 22.553], [0.363, 3.866, 22.553], [-0.46, 6.372, 22.553], [-1.283, 8.877, 22.553], [-5.328, 4.869, 22.553], [-6.15, 7.374, 22.553], [-1.659, 1.862, 22.553], [-2.482, 4.368, 22.553]]}, "run_times": ["search of a film's placings with PET-MAD (124 atoms): 88 s on 16 vCPUs (Intel Xeon).", "r²SCAN+rVV10 relaxation of a slab, 5 runs (52 to 124 atoms): 47 to 398 s each on 16 vCPUs (AMD EPYC).", "r²SCAN+rVV10 levels of a slab (124 atoms): 124 s on 16 vCPUs (AMD EPYC)."]}